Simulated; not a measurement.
{"formula": "SrInF5", "space_group": "C2/c", "property": "spin–orbit splittings at the band edges", "method": {"name": "r²SCAN with spin–orbit coupling", "program": "dft", "known_error": "In our tests on 11 semiconductors with no atom heavier than tellurium, r²SCAN's split-off energies were typically 5% under the measured ones (in Carrier and Wei, arXiv:cond-mat/0403409), while its gaps are usually too narrow, and its spin splittings have had only one test against measurement (Sakano et al., arXiv:1205.3005)."}, "notes": ["The bands, and so the gap, were made self-consistent with spin–orbit coupling, with no atom moved.", "The crystal has an inversion, which with time reversal keeps every level twofold, so no band's spins are split.", "The remaining notes are on the crystal's structure and ground state.", "The gap of a halide in r²SCAN is typically 25 to 35% too narrow, by our tests."], "structure": {"cell": {"a": 4.264, "b": 15.231, "c": 5.497, "beta": 92.7}, "sites": [["Sr", "4e", 0, 0.1726, 0.25], ["In", "4e", 0, 0.4244, 0.25], ["F", "4e", 0, 0.8763, 0.25], ["F", "8f", 0.0095, 0.3139, 0.0044], ["F", "8f", 0.2346, 0.4658, 0.5988]], "relaxed_in": "r²SCAN", "starting_structure": "a calculated one, made by putting other elements into a structure from the Materials Project or the Crystallography Open Database and relaxing it with the learned potential PET-OMat"}, "values": {"r²SCAN_gap_without_the_coupling_eV": 5.44, "r²SCAN_gap_with_the_coupling_eV": 5.44, "valence_top_at": "Γ", "conduction_bottom_at": "Γ", "valence_spin_splitting_meV": 0, "valence_spin_splitting_coefficient_α_eV_Å": 0, "conduction_spin_splitting_meV": 0, "conduction_spin_splitting_coefficient_α_eV_Å": 0}, "ground_state": {"method": "r²SCAN", "program": "dft", "energy_above_hull_meV_per_atom": 0, "magnetic_order": "none"}, "notes_on_the_results": {"notes": ["Without the coupling, neither edge is a threefold level that lies clear of the other bands, so no split-off energy is given."]}, "run_times": {"this_property": ["r²SCAN+SOC single point with band energies (14 atoms, 60 k-points, with a search for the band edges over many further k-points): 15 s on 16 vCPUs (AMD EPYC)."]}}